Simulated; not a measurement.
{"formula": "Cu2GaAlSe4", "space_group": "I-42m", "property": "effective masses", "method": {"name": "r²SCAN without spin–orbit coupling or phonons, as the bare bands' conductivity masses, averaged over each edge's carriers at 300 K", "program": "The DFT code and BoltzTraP2 26.3.1"}, "notes": ["A carrier's mass is the harmonic mean over directions.", "The distance to the next band is the least at one k-point, among the states within 0.1 eV of the edge.", "Spin–orbit coupling splits a degenerate valence top, and can make the holes' density-of-states mass lighter.", "The remaining notes are on the crystal's structure and ground state.", "r²SCAN puts Cu's and Ag's filled d levels too high, so such a compound's gap is typically 0.6 to 1.1 eV too narrow, and can close."], "caution": "Some of these results are doubtful; see the notes after them.", "structure": {"cell": {"a": 5.542, "c": 11.294}, "sites": [["Cu", "4d", 0, 0.5, 0.25], ["Ga", "2a", 0, 0, 0], ["Al", "2b", 0, 0, 0.5], ["Se", "8i", 0.2481, 0.2481, 0.3728]], "relaxed_in": "r²SCAN", "starting_structure": "a calculated one from the Alexandria database"}, "values": {"electron_mass_mₑ": 0.13, "electron_masses_by_direction_mₑ": {"in the ab plane": 0.13, "along c": 0.16}, "electron_density_of_states_mass_mₑ": 0.13, "effective_density_of_conduction_states_at_300_K_per_cm3": 1.1e+18, "conduction_bottom_at": "Γ", "distance_to_the_next_conduction_band_eV": 1.24, "hole_mass_mₑ": 0.73, "hole_masses_by_direction_mₑ": {"in the ab plane": 0.67, "along c": 0.86}, "hole_density_of_states_mass_mₑ": 1.5, "effective_density_of_valence_states_at_300_K_per_cm3": 4.6e+19, "valence_top_at": "Γ", "distance_to_the_next_valence_band_eV": 0.0}, "ground_state": {"method": "r²SCAN", "program": "dft", "energy_above_hull_meV_per_atom": 13, "magnetic_order": "none"}, "notes_on_the_results": {"notes": ["Two bands meet at the valence top.", "The gap of these bands, 0.62 eV, is well under HSE06's with spin–orbit coupling, 1.34, so a light band's mass is probably too light.", "The remaining notes are on the crystal's structure and ground state.", "Another structure of this formula, one from the Materials Project in space group I-4, lies 12 meV per atom below the crystal."], "on_the_method": {"known_error": "These bands' gap is far from HSE06's, which our tests don't cover, and a light band's mass can then be off by a factor of two or more."}}, "run_times": {"this_property": ["r²SCAN single point with band energies (8 atoms, 147 k-points, bands at 38 k-points): 11 s on 4 vCPUs (AMD EPYC).", "r²SCAN single point with band energies, 5 runs (8 atoms, 147 k-points): from 8 s (bands at 219 k-points) to 14 s (bands at 175 k-points) on 16 vCPUs (AMD EPYC), summing to 56 s.", "BoltzTraP2, band interpolation and Boltzmann transport (8 atoms, 4 bands, 651 irreducible k-points): 22 s on 4 vCPUs (AMD EPYC).", "Together these used 17 vCPU-minutes."]}}